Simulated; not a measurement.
{"formula": "Co(H2PO4)2·2H2O", "space_group": "P2_1/c", "property": "Bader charges", "method": {"name": "r²SCAN+U+rVV10 (U = 2.3 eV on Co), with Bader's analysis of the density", "program": "our DFT code", "known_error": "In our tests on over 100 crystals, our DFT code's and VASP's mean charges of an element differed by 0.01 e in the median, and by about 0.3 e at most, in perchlorates, where our DFT code's match a calculation with all the electrons."}, "notes": ["Sites are numbered by element in the order of the structure's list, and are given only where an element's atoms differ by 0.05 e or more.", "A Bader charge is not an oxidation state: in a salt it's usually smaller, and in an alloy it also counts how the atoms share the space.", "Our own script averages the atoms' charges, and gives any maximum of the density on a bond between two like atoms of a non-metal or metalloid to those atoms.", "The remaining notes are on the crystal's structure and ground state.", "In our tests on oxides, the gap in r²SCAN with a U missed measured ones by 0.5 eV on average, and was about as often too wide as too narrow.", "r²SCAN+U+rVV10 can choose the wrong magnetic order, or give one to a crystal that really has none."], "structure": {"cell": {"a": 5.24, "b": 9.897, "c": 8.603, "beta": 124.45}, "sites": [["Co", "2a", 0, 0, 0], ["H", "4e", 0.1268, 0.2224, 0.5105], ["H", "4e", 0.4548, 0.6106, 0.0984], ["H", "4e", 0.4062, 0.5775, 0.3368], ["H", "4e", 0.4155, 0.0461, 0.7295], ["P", "4e", 0.0907, 0.7152, 0.8375], ["O", "4e", 0.0264, 0.1689, 0.8597], ["O", "4e", 0.1323, 0.6329, 0.3655], ["O", "4e", 0.1458, 0.1669, 0.616], ["O", "4e", 0.4049, 0.6406, 0.9735], ["O", "4e", 0.4709, 0.0379, 0.2075]], "relaxed_in": "r²SCAN+U+rVV10 (U = 2.3 eV on Co)", "starting_structure": "a measured one from the Crystallography Open Database"}, "values": {"mean_charges_e": {"Co": 1.51, "H": 0.66, "P": 3.88, "O": -1.46}, "charges_of_unlike_sites_e": {"O1": -1.53, "O2": -1.53, "O3": -1.48, "O4": -1.47, "O5": -1.27}, "mean_basin_volumes_Å3": {"Co": 9.4, "H": 1.4, "P": 2.8, "O": 15.8}}, "ground_state": {"method": "r²SCAN+U+rVV10", "program": "our DFT code", "energy_above_hull_meV_per_atom": 0, "magnetic_order": "antiferromagnetic"}, "run_times": {"this_property": ["Our DFT code, r²SCAN+U+rVV10 single point with Bader charges (42 atoms, 108 k-points, spin-polarised): 94 s on 16 vCPUs (AMD EPYC)."]}}